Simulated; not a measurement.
{"material": "amorphous Mn₃₅Co₃₁B₂₀P₁₄", "nominal_atomic_percent": {"B": 20.0, "Co": 31.0, "Mn": 35.0, "P": 14.0}, "how_its_cells_were_made": "The learned potential PET-OMat-S 1.0 cooled 4 melts of about 100 atoms (starting temperature 2300 to 2600 K) at 63 to 71 K/ps, with its pressure corrected to DFT's, to 45% of their starting temperature, and then to 300 K in a few ps. VASP, in r²SCAN at one k-point, with collinear spin from a ferromagnetic start, then relaxed each glass's atoms and volume at 0 K. So fast a quench leaves more disorder than a real glass has, and the composition may really crystallise or unmix.", "cell": "Number 3 of 4. One cell's values scatter about the glass's.", "atoms_in_the_cell": {"B": 20, "Co": 31, "Mn": 35, "P": 14}, "structure": {"method": "A learned potential's quench, relaxed in r²SCAN by VASP.", "cubic_cell_side_angstrom": 10.333, "positions_angstrom": {"B": [[2.37, 4.18, 7.82], [10.1, 10.24, 0.26], [10.19, 3.43, 0.79], [5.29, 7.94, 7.18], [9.47, 1.09, 6.01], [0.87, 1.52, 6.3], [7.3, 7.03, 4.95], [4.69, 1.68, 1.97], [7.49, 6.31, 9.13], [0.71, 5.03, 0.42], [0.72, 8.82, 0.59], [2.66, 3.58, 9.4], [1.33, 0.51, 3.76], [7.16, 5.7, 6.09], [3.81, 3.18, 1.73], [0.21, 6.09, 9.32], [7.22, 2.42, 0.8], [3.06, 3.44, 4.7], [1.5, 3.4, 3.85], [8.18, 9.16, 8.12]], "Co": [[4.16, 0.86, 8.08], [3.57, 4.81, 6.21], [5.32, 6.68, 5.63], [6.74, 7.74, 3.01], [7.37, 1.2, 5.11], [2.47, 7.78, 6.43], [0.45, 6.92, 0.95], [4.12, 9.43, 6.16], [7.85, 3.84, 6.06], [6.34, 0.63, 1.32], [6.12, 5.46, 7.78], [9.0, 5.29, 0.22], [9.07, 6.15, 5.56], [0.41, 4.62, 2.38], [0.59, 3.98, 9.06], [0.54, 2.17, 2.51], [8.52, 9.74, 6.29], [0.47, 1.73, 10.15], [2.01, 2.05, 8.2], [3.91, 6.41, 7.92], [7.37, 7.49, 7.1], [2.96, 9.7, 3.84], [2.28, 5.59, 9.54], [3.86, 10.29, 1.5], [1.57, 3.38, 6.07], [6.23, 9.71, 7.8], [2.95, 4.5, 2.91], [9.94, 2.53, 7.44], [7.9, 1.32, 7.58], [1.97, 3.51, 0.86], [1.23, 0.1, 1.79]], "Mn": [[8.99, 7.83, 9.75], [3.72, 1.98, 0.0], [3.9, 8.72, 8.6], [9.1, 9.05, 1.82], [8.68, 2.78, 9.59], [1.48, 7.88, 9.02], [2.7, 8.16, 1.3], [9.62, 0.42, 3.93], [5.84, 3.4, 2.19], [9.79, 7.88, 7.27], [6.08, 7.7, 9.3], [5.39, 3.12, 5.46], [8.88, 1.32, 1.57], [7.97, 10.33, 9.86], [3.35, 7.17, 4.07], [3.07, 1.39, 5.73], [4.43, 3.51, 8.16], [6.34, 8.99, 5.25], [0.92, 9.82, 5.62], [1.14, 5.38, 4.58], [6.72, 4.46, 10.07], [2.13, 10.26, 9.87], [6.84, 5.21, 4.02], [0.88, 8.46, 3.2], [8.41, 3.78, 2.08], [10.16, 0.13, 8.22], [9.79, 2.93, 4.53], [4.22, 4.76, 0.44], [8.87, 8.37, 4.47], [8.78, 5.2, 8.04], [5.16, 0.59, 3.76], [1.19, 5.83, 7.25], [6.17, 1.82, 9.35], [9.07, 6.39, 2.78], [2.9, 1.87, 3.04]], "P": [[10.01, 4.38, 6.28], [5.51, 0.85, 6.27], [3.96, 6.99, 10.13], [6.92, 3.39, 7.95], [7.42, 3.01, 4.01], [1.84, 6.32, 2.5], [7.06, 8.51, 0.9], [4.57, 5.04, 4.22], [7.46, 10.22, 3.31], [5.04, 10.2, 9.92], [2.29, 9.99, 7.52], [6.88, 5.63, 1.8], [0.57, 7.45, 5.29], [4.63, 8.62, 2.72]]}}, "density": {"method": "The volume that VASP's r²SCAN gave after the learned potential's quench.", "known_error": "Against 31 measured amorphous metals it was 3% high on average, and its root-mean-square error in a change was 9%.", "g_per_cm3": 6.62}}